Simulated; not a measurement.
{"formula": "C30H20Cd3N14S12", "space_group": "P-1", "property": "refractive index and optical absorption", "method": {"name": "r²SCAN+rVV10 by independent particles, moved to HSE06's gap, without excitons, local fields, phonons or spin–orbit coupling", "program": "dft", "known_error": "In our tests on 54 crystals with direct gaps over 1.2 eV, it missed the refractive index measured below the gap by 3% on average, while Abbe numbers were about a quarter too high, and absorption near the edge was often only half the measured."}, "notes": ["Local fields would lower the index and the absorption most for light polarised perpendicular to its chains.", "The onsets share the error of HSE06's gap. In our tests on 150 semiconductors to which it gave 1 to 4 eV, HSE06 missed the measured gap by 0.3 eV on average, and was up to about 1 eV too narrow in ionic ones.", "Coordinates of k are in the reciprocal axes of the conventional cell.", "The remaining notes are on the crystal's structure and ground state.", "The gap in r²SCAN+rVV10 is typically 20 to 30% too narrow, by our tests."], "values": {"refractive_index_at_long_wavelengths": 1.92, "electronic_permittivity": 3.68, "refractive_index_at_589_nm": 1.99, "refractive_index_at_589_nm_by_polarisation": {"at 33° from c": 1.82, "at 37° from b": 2.03, "at 13° from a": 2.1}, "birefringence_at_long_wavelengths": 0.252, "birefringence_at_589_nm": 0.278, "abbe_number": 16, "onset_of_direct_absorption_at_1_per_μm_eV": 2.99, "onset_above_band_gap_eV": 0.08, "onset_of_direct_absorption_at_10_per_μm_eV": 3.99, "direct_absorption_at_589_nm_per_μm": 0, "efficiency_of_an_ideal_solar_cell_0.5_μm_thick_by_direct_absorption_percent": 4.3}, "structure": {"cell": {"a": 5.705, "b": 10.752, "c": 17.448, "alpha": 88.85, "beta": 86.14, "gamma": 89.02}, "sites": [["Cd", "1a", 0, 0, 0], ["Cd", "2i", 0.1105, 0.6493, 0.425], ["C", "2i", 0.0392, 0.1147, 0.3611], ["C", "2i", 0.038, 0.9784, 0.2297], ["C", "2i", 0.1286, 0.9737, 0.6477], ["C", "2i", 0.2075, 0.1369, 0.3007], ["C", "2i", 0.2096, 0.0661, 0.2346], ["C", "2i", 0.2352, 0.7266, 0.946], ["C", "2i", 0.2316, 0.3483, 0.1819], ["C", "2i", 0.2353, 0.4353, 0.123], ["C", "2i", 0.3728, 0.5118, 0.587], ["C", "2i", 0.3527, 0.7447, 0.2672], ["C", "2i", 0.404, 0.2023, 0.5362], ["C", "2i", 0.4135, 0.5621, 0.7773], ["C", "2i", 0.422, 0.4765, 0.8366], ["C", "2i", 0.4097, 0.3488, 0.2332], ["C", "2i", 0.4893, 0.8814, 0.0671], ["N", "2i", 0.1261, 0.0382, 0.7126], ["N", "2i", 0.2146, 0.2449, 0.5319], ["N", "2i", 0.2482, 0.6388, 0.9866], ["N", "2i", 0.3059, 0.9327, 0.0729], ["N", "2i", 0.4039, 0.5207, 0.1156], ["N", "2i", 0.4412, 0.5339, 0.4103], ["N", "2i", 0.4688, 0.2029, 0.7374], ["H", "2i", 0.0288, 0.9197, 0.1804], ["H", "2i", 0.0355, 0.1667, 0.4136], ["H", "2i", 0.0913, 0.2817, 0.1862], ["H", "2i", 0.1055, 0.4398, 0.0804], ["H", "2i", 0.2568, 0.1053, 0.7198], ["H", "2i", 0.2685, 0.993, 0.6043], ["H", "2i", 0.2712, 0.5591, 0.7393], ["H", "2i", 0.2945, 0.4037, 0.8472], ["H", "2i", 0.3395, 0.0781, 0.1869], ["H", "2i", 0.3925, 0.5821, 0.0691], ["S", "2i", 0.1104, 0.5759, 0.5861], ["S", "2i", 0.0989, 0.674, 0.274], ["S", "2i", 0.2131, 0.8483, 0.8889], ["S", "2i", 0.257, 0.1919, 0.9408], ["S", "2i", 0.3358, 0.8608, 0.4583], ["S", "2i", 0.4212, 0.2501, 0.3137]], "relaxed_in": "r²SCAN+rVV10", "starting_structure": "a measured one from the Crystallography Open Database"}, "ground_state": {"method": "r²SCAN+rVV10", "program": "dft", "energy_above_hull_meV_per_atom": 249, "magnetic_order": "none"}, "notes_on_the_results": {"notes": ["Every transition is moved up by 0.75 eV, which makes the least direct gap 2.90 eV, as in HSE06. That is also its band gap.", "The transition across r²SCAN+rVV10's least direct gap, at the zone-boundary point k = (0.5, 0.5, 0), is weak: its Kane energy 2|p|²/m is 0.03 eV, as a mean over polarisations. That is summed over the 2 transitions within about 0.03 eV of the lowest. The first transition at that point whose mean Kane energy is 1 eV or more lies 2.30 eV higher.", "Some polarisation reaches 1 per μm at 2.92 eV, and each has done so by 3.27 eV. But they don't all reach it at once until 3.60 eV.", "Up to 10 eV, the mean ε₂, smoothed by 0.1 eV, has peaks of 1.7 at 4.1 eV, 1.3 at 4.7 eV, 2.4 at 5.2 eV and 7.3 at 6.5 eV.", "Sunlight (AM1.5G) offers 2.4 mA/cm² above the band gap of 2.90 eV, of which a film 500 nm thick on a mirror, with no reflection at its front, absorbs 1.8. With only the radiative loss of a perfect absorber with that gap, a film's efficiency would be 4.3%."]}, "run_times": {"this_property": ["HSE06 single point with band energies (79 atoms, 6 k-points, bands at 6 k-points): 54 s on 32 vCPUs (AMD EPYC).", "r²SCAN+rVV10 single point with independent-particle optics (79 atoms, 16 k-points, 8-point k-mesh for the optics, 401 bands, k·p interpolation between the k-points): 98 s on 16 vCPUs (AMD EPYC).", "r²SCAN+rVV10 single point with independent-particle optics (79 atoms, 16 k-points, 1 k-point for the optics, 110 empty bands): 66 s on 16 vCPUs (AMD EPYC).", "Together these used 73 vCPU-minutes."]}}